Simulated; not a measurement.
{"material": "amorphous Zr₀.₈Nb₀.₂O₂.₁ on 4H-SiC", "family": "amorphous insulators on GaN and silicon carbide", "design": {"channel": "4H-SiC", "host": "Zr", "guest": "Nb", "share": 0.2, "nitrogen": 0}, "what": "one cell of amorphous Zr₀.₈Nb₀.₂O₂.₁", "formula": "Nb6Zr24O63", "method": "Quenched from the melt with the learned potential PET-MAD, which also gave the vibrations, and relaxed with its cell in r²SCAN (our DFT code). The gap with vibrations is from one snapshot, so its difference from the gap at rest is noisy. A gap is at Γ. It passes over one filled level for every 20 anions, and up to as many empty ones that are spread over fewer than ten atoms. The optical permittivity is from r²SCAN in VASP.", "check_against_measurements": {"summary": "Barriers for holes were compared with 18 photoemission values from three groups, mostly of simple oxides on GaN. A change of insulator within one group's values was 0.63 eV off, against 1.03 eV for predicting no change, but among the metal oxides alone it was hardly better than predicting no change. Barriers for electrons failed the same check (1.6 eV off, no better than no change), and oxynitrides, the interface's own dipole and the other properties are unchecked.", "properties": {"barrier for holes": {"bar": "missed, with an error in a change of 0.63 eV, where 0.5 was allowed and predicting no change gives 1.03", "least_change_taken_as_resolved": "0.65 eV"}}, "failed": {"barrier for electrons": "an error in a change of 1.63 eV, against a bar of 0.50 and 1.60 for predicting no change"}}, "known_limit": "Against 12 measured cases on GaN and SiC, ten of this method's conduction edges were within about 0.8 eV, as often high as low. MgO's was about 3 eV too low, and that of an oxide of Al and Ti 1.5 eV too high. So a change in the barrier for electrons between insulators was no better than predicting none.", "caveats": ["By our own rule, a cell is partly crystallised if its cations' strongest Bragg peak is over half a perfect crystal's. Glassy ones have 0.15 to 0.4 of it, and some lie between.", "The hybrid's gaps of these glasses can miss those of real films by about 2 eV either way. Silica's is 9.9 eV against a measured 8.9 (Afanas'ev and Stesmans, 2000), and MgO's barriers on GaN are 2.3 eV for holes and 0.1 for electrons, against a measured 1.2 and 2.8 (Supardan and colleagues, 2019)."], "quench_ps": 15.0, "partly_crystallised": false, "density_g_cm3": 4.884, "optical_permittivity_zz": 4.394, "gap_ev": {"r2scan": 4.194, "hse06": 5.288, "dielectric_dependent_pbe0": 5.851, "dielectric_dependent_pbe0_with_vibrations": 5.506}, "cations": {"Nb": {"anions_around": 5.833, "median_bond_angstrom": 1.994}, "Zr": {"anions_around": 6.042, "median_bond_angstrom": 2.11}}, "largest_force_left_ev_angstrom": 0.045, "structure_from_learned_potential": {"lattice_angstrom": [[10.809, 0.0, 0.0], [0.0, 10.809, 0.0], [0.0, 0.0, 10.809]], "sites_fractional": [["Zr", 0.9855, 0.3486, 0.668], ["O", 0.3774, 0.4807, 0.2016], ["Zr", 0.3045, 0.6537, 0.2323], ["Zr", 0.862, 0.5825, 0.4347], ["O", 0.2391, 0.4861, 0.5705], ["Nb", 0.8071, 0.7644, 0.2038], ["Zr", 0.8577, 0.0682, 0.694], ["Zr", 0.1093, 0.887, 0.1574], ["O", 0.6052, 0.304, 0.6004], ["Nb", 0.3588, 0.1163, 0.0314], ["O", 0.4881, 0.4016, 0.8356], ["O", 0.039, 0.9926, 0.3065], ["Zr", 0.9142, 0.8523, 0.9036], ["O", 0.8377, 0.6118, 0.1173], ["O", 0.5694, 0.3516, 0.1277], ["O", 0.4361, 0.793, 0.1891], ["O", 0.2561, 0.0042, 0.152], ["Zr", 0.7149, 0.3102, 0.4481], ["O", 0.2033, 0.1876, 0.9548], ["O", 0.1191, 0.7537, 0.549], ["Zr", 0.0074, 0.8536, 0.45], ["O", 0.8915, 0.4559, 0.7754], ["Nb", 0.3103, 0.4363, 0.7433], ["O", 0.6706, 0.8524, 0.134], ["O", 0.791, 0.713, 0.8977], ["O", 0.1682, 0.7145, 0.1054], ["O", 0.4571, 0.5317, 0.629], ["O", 0.1537, 0.3649, 0.75], ["Zr", 0.2794, 0.6769, 0.5789], ["Zr", 0.6675, 0.0552, 0.2579], ["O", 0.5647, 0.4359, 0.3662], ["Nb", 0.6914, 0.8599, 0.4837], ["O", 0.3986, 0.6449, 0.4168], ["Zr", 0.5364, 0.7562, 0.0336], ["O", 0.9868, 0.1837, 0.7767], ["O", 0.0807, 0.289, 0.2737], ["Zr", 0.1204, 0.31, 0.0824], ["Zr", 0.8863, 0.5553, 0.9304], ["O", 0.5602, 0.9321, 0.3791], ["Zr", 0.4169, 0.9412, 0.7616], ["O", 0.264, 0.6163, 0.7693], ["O", 0.9898, 0.9376, 0.7487], ["O", 0.599, 0.5794, 0.0522], ["O", 0.2779, 0.4375, 0.9336], ["O", 0.2245, 0.8246, 0.3126], ["O", 0.8486, 0.7611, 0.5219], ["O", 0.3164, 0.2669, 0.1313], ["O", 0.0575, 0.4771, 0.0181], ["O", 0.0259, 0.6833, 0.8863], ["O", 0.1077, 0.2353, 0.5208], ["Zr", 0.7135, 0.4704, 0.1697], ["Nb", 0.546, 0.5676, 0.4934], ["O", 0.7223, 0.5086, 0.5304], ["O", 0.3203, 0.3054, 0.4096], ["Zr", 0.2815, 0.169, 0.5559], ["O", 0.8164, 0.4239, 0.3216], ["O", 0.3731, 0.6399, 0.0168], ["O", 0.4735, 0.0816, 0.1839], ["O", 0.718, 0.1213, 0.0987], ["O", 0.8095, 0.168, 0.3368], ["O", 0.7124, 0.9743, 0.6051], ["O", 0.3731, 0.2839, 0.6728], ["Zr", 0.1279, 0.0552, 0.8383], ["O", 0.9581, 0.0191, 0.5277], ["O", 0.9913, 0.4631, 0.5072], ["O", 0.1652, 0.5615, 0.3179], ["O", 0.6008, 0.7284, 0.5466], ["O", 0.241, 0.0447, 0.6922], ["O", 0.7128, 0.6533, 0.318], ["O", 0.5854, 0.1986, 0.3599], ["O", 0.3118, 0.9865, 0.9122], ["O", 0.7972, 0.3917, 0.0201], ["Zr", 0.4498, 0.4586, 0.0214], ["Zr", 0.4478, 0.302, 0.2737], ["O", 0.7193, 0.2143, 0.7994], ["O", 0.3752, 0.8194, 0.6371], ["O", 0.3242, 0.0458, 0.4357], ["Zr", 0.9835, 0.1508, 0.3893], ["O", 0.9214, 0.8552, 0.1018], ["Zr", 0.3761, 0.9443, 0.2942], ["Zr", 0.185, 0.609, 0.9484], ["O", 0.8192, 0.0172, 0.8816], ["Nb", 0.5529, 0.2465, 0.7512], ["O", 0.0854, 0.9324, 0.9703], ["O", 0.9552, 0.728, 0.3147], ["O", 0.4803, 0.1737, 0.9296], ["O", 0.9816, 0.2013, 0.0455], ["Zr", 0.1589, 0.4122, 0.4124], ["O", 0.7908, 0.9117, 0.3359], ["O", 0.8574, 0.2388, 0.5653], ["O", 0.5028, 0.0876, 0.6922], ["Zr", 0.8137, 0.1964, 0.9713], ["O", 0.5214, 0.8457, 0.8799]]}, "structure_after_r2scan": {"lattice_angstrom": [[11.037, 0.214, -0.263], [0.214, 10.699, -0.017], [-0.263, -0.017, 10.822]], "sites_fractional": [["Zr", 0.9837, 0.3459, 0.6649], ["O", 0.3792, 0.4969, 0.1786], ["Zr", 0.3025, 0.6544, 0.2571], ["Zr", 0.8485, 0.5777, 0.4379], ["O", 0.2363, 0.4953, 0.5682], ["Nb", 0.817, 0.7594, 0.201], ["Zr", 0.8565, 0.0706, 0.6931], ["Zr", 0.1143, 0.8925, 0.1612], ["O", 0.5979, 0.3077, 0.5943], ["Nb", 0.3572, 0.1102, 0.0271], ["O", 0.5033, 0.3901, 0.8397], ["O", 0.0308, 0.9862, 0.313], ["Zr", 0.9212, 0.8498, 0.9046], ["O", 0.8528, 0.605, 0.1149], ["O", 0.5727, 0.3677, 0.1315], ["O", 0.4365, 0.7814, 0.1994], ["O", 0.2499, 0.0148, 0.1578], ["Zr", 0.7033, 0.304, 0.4428], ["O", 0.1962, 0.1846, 0.9558], ["O", 0.1233, 0.7694, 0.5461], ["Zr", 0.989, 0.8529, 0.4568], ["O", 0.8958, 0.4558, 0.772], ["Nb", 0.3008, 0.438, 0.7412], ["O", 0.6772, 0.8553, 0.1384], ["O", 0.8049, 0.7118, 0.8919], ["O", 0.1842, 0.7181, 0.1085], ["O", 0.452, 0.5434, 0.6537], ["O", 0.1536, 0.3642, 0.7435], ["Zr", 0.2802, 0.6882, 0.5937], ["Zr", 0.6673, 0.0488, 0.2455], ["O", 0.5457, 0.4433, 0.3843], ["Nb", 0.6878, 0.8616, 0.4847], ["O", 0.3912, 0.6449, 0.4363], ["Zr", 0.5283, 0.7688, 0.0393], ["O", 0.9858, 0.1835, 0.7754], ["O", 0.0727, 0.2831, 0.2782], ["Zr", 0.1186, 0.2989, 0.0918], ["Zr", 0.8993, 0.5522, 0.9295], ["O", 0.5648, 0.9383, 0.3746], ["Zr", 0.4198, 0.9575, 0.7744], ["O", 0.2462, 0.6195, 0.7685], ["O", 0.9899, 0.9336, 0.7488], ["O", 0.6095, 0.5946, 0.0483], ["O", 0.2936, 0.4417, 0.9253], ["O", 0.2334, 0.8302, 0.3132], ["O", 0.8416, 0.755, 0.5282], ["O", 0.3181, 0.2597, 0.1358], ["O", 0.0727, 0.4681, 0.0169], ["O", 0.0334, 0.6807, 0.8925], ["O", 0.1098, 0.2299, 0.5202], ["Zr", 0.7233, 0.4738, 0.1601], ["Nb", 0.5414, 0.5629, 0.5195], ["O", 0.7173, 0.5075, 0.5359], ["O", 0.3163, 0.304, 0.4054], ["Zr", 0.2904, 0.1618, 0.5565], ["O", 0.8016, 0.4121, 0.3263], ["O", 0.3873, 0.656, 0.98], ["O", 0.4792, 0.0465, 0.156], ["O", 0.7188, 0.1285, 0.0956], ["O", 0.7999, 0.1568, 0.3423], ["O", 0.7125, 0.9778, 0.6053], ["O", 0.373, 0.2949, 0.6642], ["Zr", 0.1257, 0.0496, 0.8379], ["O", 0.9516, 0.0233, 0.5308], ["O", 0.9887, 0.4627, 0.5047], ["O", 0.1703, 0.5436, 0.3055], ["O", 0.5977, 0.7297, 0.5379], ["O", 0.2423, 0.0548, 0.6998], ["O", 0.7206, 0.6427, 0.2991], ["O", 0.5755, 0.2026, 0.3354], ["O", 0.3047, 0.9717, 0.9211], ["O", 0.8011, 0.3924, 0.0116], ["Zr", 0.4662, 0.4766, 0.0074], ["Zr", 0.4387, 0.3272, 0.2731], ["O", 0.7138, 0.2065, 0.7944], ["O", 0.3787, 0.8217, 0.6625], ["O", 0.3333, 0.0372, 0.4385], ["Zr", 0.9778, 0.1508, 0.3902], ["O", 0.9287, 0.8478, 0.1059], ["Zr", 0.38, 0.9452, 0.2895], ["Zr", 0.1955, 0.6103, 0.9535], ["O", 0.8279, 0.019, 0.8814], ["Nb", 0.5499, 0.2444, 0.7415], ["O", 0.0833, 0.9348, 0.9757], ["O", 0.9502, 0.7138, 0.3267], ["O", 0.4601, 0.1535, 0.9062], ["O", 0.9801, 0.1952, 0.0494], ["Zr", 0.1536, 0.4082, 0.4177], ["O", 0.791, 0.9033, 0.3422], ["O", 0.8514, 0.2434, 0.5643], ["O", 0.4878, 0.0915, 0.6688], ["Zr", 0.8144, 0.1949, 0.9707], ["O", 0.5364, 0.8725, 0.8934]]}, "run_times": ["r²SCAN and HSE06 on the channel's crystal in our DFT code (8 atoms): 8 s on 16 vCPUs (Intel Xeon).", "melt, quench and vibrations of the glass with PET-MAD, 6 runs (93 atoms): 754 to 887 s each on 4 vCPUs (Intel Xeon).", "r²SCAN relaxation of the glass in our DFT code, 6 runs (93 atoms): 118 to 529 s each on 16 vCPUs (AMD EPYC, Intel Xeon).", "levels of the glass in our DFT code, once with HSE06 and twice with dielectric-dependent PBE0, 6 runs (93 atoms): 171 to 803 s each on 16 vCPUs (AMD EPYC, Intel Xeon).", "melt and quench of the insulator on the channel with PET-MAD, 10 runs (273 atoms): 544 to 1,616 s each on 16 vCPUs (AMD EPYC, Intel Xeon).", "r²SCAN relaxation of the stack in our DFT code, 10 runs (369 atoms): 188 to 646 s each on 16 vCPUs (AMD EPYC, Intel Xeon)."]}